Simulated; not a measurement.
{"formula": "C10H8I3N2Sb", "space_group": "P-1", "property": "electric field gradients and quadrupole couplings", "method": {"name": "r²SCAN+rVV10", "program": "dft", "known_error": "In our tests on 74 crystals, 83 quadrupole couplings of various elements lay typically 10% from the measured ones, and within 25% four times in five, though small ones can be far off."}, "notes": ["The gradients are for atoms at rest. Vzz is the tensor's principal value of largest size. A coupling is the size of eQVzz/h, for the isotope's tabulated quadrupole moment Q (Stone, IAEA, INDC(NDS)-0833, 2021). A site's number counts its element's sites in the structure's order.", "Spin–orbit coupling is left out, which can move the gradients at and beside Sb and I. In our tests it moved some heavy elements' by next to nothing, and Bi's in Bi₂Se₃ by over half.", "Our tests had no ²H, and no ¹⁴N in a molecule. Where water or a CH₃, NH₃ or NH₄ group turns, a measured coupling is an average, and can be far smaller.", "The remaining notes are on the crystal's structure and ground state.", "The gap in r²SCAN+rVV10 is typically 20 to 30% too narrow, by our tests.", "With spin–orbit coupling a gap in r²SCAN+rVV10 is usually too narrow, so it needn't be nearer the real one than the gap without."], "caution": "Some of these results are doubtful; see the notes after them.", "values": {"sites": {"N1": {"Vzz_1e21_V_per_m2": -5.5, "asymmetry": 0.1, "isotope": "14N", "quadrupole_coupling_size_MHz": 2.72, "highest_NQR_line_MHz": 2.11}, "N2": {"Vzz_1e21_V_per_m2": -6.36, "asymmetry": 0.2, "isotope": "14N", "quadrupole_coupling_size_MHz": 3.15, "highest_NQR_line_MHz": 2.51}, "H1": {"Vzz_1e21_V_per_m2": 2.79, "asymmetry": 0.09, "isotope": "2H", "quadrupole_coupling_size_MHz": 0.193, "highest_NQR_line_MHz": 0.149}, "H2": {"Vzz_1e21_V_per_m2": 2.69, "asymmetry": 0.09, "isotope": "2H", "quadrupole_coupling_size_MHz": 0.186, "highest_NQR_line_MHz": 0.144}, "H3": {"Vzz_1e21_V_per_m2": 2.85, "asymmetry": 0.07, "isotope": "2H", "quadrupole_coupling_size_MHz": 0.197, "highest_NQR_line_MHz": 0.151}, "H4": {"Vzz_1e21_V_per_m2": 2.85, "asymmetry": 0.07, "isotope": "2H", "quadrupole_coupling_size_MHz": 0.197, "highest_NQR_line_MHz": 0.151}, "H5": {"Vzz_1e21_V_per_m2": 2.79, "asymmetry": 0.06, "isotope": "2H", "quadrupole_coupling_size_MHz": 0.193, "highest_NQR_line_MHz": 0.148}, "H6": {"Vzz_1e21_V_per_m2": 2.74, "asymmetry": 0.09, "isotope": "2H", "quadrupole_coupling_size_MHz": 0.189, "highest_NQR_line_MHz": 0.146}, "H7": {"Vzz_1e21_V_per_m2": 2.86, "asymmetry": 0.07, "isotope": "2H", "quadrupole_coupling_size_MHz": 0.198, "highest_NQR_line_MHz": 0.152}, "H8": {"Vzz_1e21_V_per_m2": 2.72, "asymmetry": 0.07, "isotope": "2H", "quadrupole_coupling_size_MHz": 0.188, "highest_NQR_line_MHz": 0.144}, "Sb": {"Vzz_1e21_V_per_m2": 20.2, "asymmetry": 0.39, "isotope": "121Sb", "quadrupole_coupling_size_MHz": 266, "highest_NQR_line_MHz": 77.5}, "C1": {"Vzz_1e21_V_per_m2": 3.06, "asymmetry": 0.89}, "C2": {"Vzz_1e21_V_per_m2": 2.83, "asymmetry": 0.06}, "C3": {"Vzz_1e21_V_per_m2": 2.99, "asymmetry": 0.84}, "C4": {"Vzz_1e21_V_per_m2": 3.24, "asymmetry": 0.89}, "C5": {"Vzz_1e21_V_per_m2": 2.74, "asymmetry": 0.11}, "C6": {"Vzz_1e21_V_per_m2": 3.39, "asymmetry": 0.31}, "C7": {"Vzz_1e21_V_per_m2": 3.02, "asymmetry": 0.09}, "C8": {"Vzz_1e21_V_per_m2": 3.33, "asymmetry": 0.83}, "C9": {"Vzz_1e21_V_per_m2": 3.1, "asymmetry": 0.1}, "C10": {"Vzz_1e21_V_per_m2": 3.37, "asymmetry": 0.32}, "I1": {"Vzz_1e21_V_per_m2": 53.2, "asymmetry": 0.07, "Vzz_axis": "towards a neighbouring Sb", "isotope": "127I", "quadrupole_coupling_size_MHz": 885, "highest_NQR_line_MHz": 265}, "I2": {"Vzz_1e21_V_per_m2": 19.3, "asymmetry": 0.99, "isotope": "127I", "quadrupole_coupling_size_MHz": 321, "highest_NQR_line_MHz": 84.9}, "I3": {"Vzz_1e21_V_per_m2": 66.0, "asymmetry": 0.12, "Vzz_axis": "towards a neighbouring Sb", "isotope": "127I", "quadrupole_coupling_size_MHz": 1099, "highest_NQR_line_MHz": 329}}}, "structure": {"cell": {"a": 7.597, "b": 10.021, "c": 10.783, "alpha": 117.72, "beta": 90.38, "gamma": 95.56}, "sites": [["N", "2i", 0.1361, 0.1234, 0.2861], ["N", "2i", 0.2725, 0.3111, 0.7473], ["H", "2i", 0.068, 0.7641, 0.7326], ["H", "2i", 0.095, 0.3359, 0.6155], ["H", "2i", 0.1297, 0.4493, 0.271], ["H", "2i", 0.2939, 0.5303, 0.588], ["H", "2i", 0.319, 0.5083, 0.1394], ["H", "2i", 0.3564, 0.0261, 0.3051], ["H", "2i", 0.4292, 0.7715, 0.6898], ["H", "2i", 0.4668, 0.3003, 0.8763], ["Sb", "2i", 0.0546, 0.0979, 0.7367], ["C", "2i", 0.0746, 0.2406, 0.279], ["C", "2i", 0.186, 0.3589, 0.2804], ["C", "2i", 0.226, 0.3749, 0.6686], ["C", "2i", 0.3113, 0.1227, 0.2995], ["C", "2i", 0.3376, 0.4835, 0.654], ["C", "2i", 0.3692, 0.3571, 0.2898], ["C", "2i", 0.4309, 0.2378, 0.3034], ["C", "2i", 0.4329, 0.3543, 0.8139], ["C", "2i", 0.4469, 0.5388, 0.1964], ["C", "2i", 0.4934, 0.4722, 0.2784], ["I", "2i", 0.1417, 0.7085, 0.0293], ["I", "2i", 0.242, 0.8614, 0.4801], ["I", "2i", 0.288, 0.0599, 0.9177]], "relaxed_in": "r²SCAN+rVV10", "starting_structure": "a measured one from the Crystallography Open Database"}, "ground_state": {"method": "r²SCAN+rVV10", "program": "dft", "energy_above_hull_meV_per_atom": 220, "magnetic_order": "none"}, "notes_on_the_results": {"notes": ["By Löwdin's projections, I1's p orbital along the axis of Vzz holds 1.53 electrons, and the two across it 1.93 each on average; I2's p orbital along the axis of Vzz holds 1.71 electrons, and the two across it 1.87 each on average; I3's p orbital along the axis of Vzz holds 1.44 electrons, and the two across it 1.93 each on average. These counts move charge from anions to cations, so they compare only between sites with like neighbours, and to about 0.03 electron. In our tests such counts followed large changes of a gradient, but not always those of about 10%.", "Where the asymmetry is near 1, Vzz's sign and axis say little."]}, "run_times": {"this_property": ["r²SCAN+rVV10 single point with electric field gradients (48 atoms, 60 k-points): 31 s on 16 vCPUs (AMD EPYC).", "r²SCAN+rVV10 single point (48 atoms, 60 k-points): 50 s on 16 vCPUs (AMD EPYC).", "Together these used 22 vCPU-minutes."]}}